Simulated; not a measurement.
{"formula": "Sc5CuGa4", "space_group": "P4/mmm", "property": "orbital make-up of the electronic states", "method": {"name": "r²SCAN, with Löwdin's projections of the states", "program": "our DFT code", "known_error": "In our tests on 61 crystals, our DFT code and VASP agreed within 0.05 eV on a centre and 1 point on a share nine times in ten, but another choice of orbitals often changes a share by 10 to 60% of itself, and typically moves a centre by 0.1 eV, or by 0.3 for an early metal's d and 0.7 for a metal's p."}, "notes": ["Our DFT code projects the states on free atoms' orbitals, made orthogonal by Löwdin's method, and our own script averages over energy, so counts and shares are approximate.", "A shell's centre is the mean energy of the middle 80% of its filled states, over all its element's atoms, and its marks are the means around their 10% and 90% points. Its count includes its share of the bonds, so a formally empty shell has one too.", "Energies are from the Fermi level, and states are counted down to −12 eV, or −17 for Sc 3d, Ga 4s and Ga 4p. A shell may have gaps between its marks, so its centre is a mean and needn't be a level. Weight in a distant band can pull a mark far out, and the centre too.", "Densities of states are of both spins, and are converged to about 5%, except beside narrow peaks and in dips. Those at the Fermi level are averaged over about 0.1 eV, so beside a steep edge they take in its tail.", "The rest of the states lies in shells that aren't named, such as most elements' outer s, or in no orbital, as between the atoms. Most metals' empty p shells aren't projected on, so their neighbours' counts and shares take in part of that weight.", "The d shell of Sc is wide enough to take in part of the neighbours' states, so its weight in the filled states and at the Fermi level can be too high."], "values": {"filled_shells": {"Sc 3d": {"electrons_per_atom": 1.9, "centre_eV": -1.91, "lower_mark_eV": -5.4, "upper_mark_eV": -0.3}, "Cu 3d": {"electrons_per_atom": 9.7, "centre_eV": -3.38, "lower_mark_eV": -3.8, "upper_mark_eV": -2.7}, "Ga 4s": {"electrons_per_atom": 1.2, "centre_eV": -6.68, "lower_mark_eV": -8.5, "upper_mark_eV": -3.5}, "Ga 4p": {"electrons_per_atom": 2.4, "centre_eV": -2.61, "lower_mark_eV": -6.3, "upper_mark_eV": -0.8}}, "states_at_the_fermi_level_per_eV_per_atom": 0.56, "mean_states_per_eV_per_atom_in_ranges_from_the_fermi_level": {"−1.5 to 0 eV": 0.52, "−0.3 to 0 eV": 0.53, "0 to 0.3 eV": 0.5, "0 to 1.5 eV": 0.91}, "shares_at_the_fermi_level_percent": {"Sc 3d": 73, "Ga 4p": 14, "Cu 3d": 4, "Ga 4s": 2, "the rest": 8}, "states_at_the_fermi_level_per_eV_per_atom_of_its_element": {"Sc 3d": 0.81, "Cu 3d": 0.24, "Ga 4s": 0.023, "Ga 4p": 0.19}}, "structure": {"cell": {"a": 3.221, "c": 17.657}, "sites": [["Sc", "1a", 0, 0, 0], ["Sc", "2g", 0, 0, 0.2057], ["Sc", "2g", 0, 0, 0.4088], ["Cu", "1d", 0.5, 0.5, 0.5], ["Ga", "2h", 0.5, 0.5, 0.1029], ["Ga", "2h", 0.5, 0.5, 0.3086]], "relaxed_in": "r²SCAN", "starting_structure": "a calculated one from the Alexandria database"}, "ground_state": {"method": "r²SCAN", "program": "our DFT code", "energy_above_hull_meV_per_atom": 59, "magnetic_order": "none"}, "notes_on_the_results": {"notes": ["Within 1.5 eV of the Fermi level the density of states, per eV and atom and averaged over about 0.1 eV, is highest (1.32) at +1.40 eV. Within 1.5 eV of the Fermi level it is lowest (0.47) at −0.55 eV."]}, "run_times": {"this_property": ["Our DFT code, r²SCAN single point with density of states (10 atoms, 363 k-points, 1,600-point k-mesh for the density of states): 17 s on 16 vCPUs (AMD EPYC)."]}}